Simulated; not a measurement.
{"formula": "Ga2TeSe2", "space_group": "I4_1md", "property": "point defect", "of": {"defect": "F on Te's site"}, "method": {"name": "HSE06 supercell at one k-point, with the atoms held where r²SCAN+rVV10 left them after a search in PBEsol, and corrected for its size", "program": "VASP 6.6.1, with our DFT code for the band gap and the permittivities, and pydefect 0.10.1 for the correction", "known_error": "Twenty donors' levels were 0.13 eV from measured ones on average, but the eight deeper than 0.1 eV were 0.3 off and the worst 1.2."}, "notes": ["Charges from +1 to −1 were calculated, in a supercell of 50 atoms whose images lie 10.7 Å apart. There, at one mean-value k-point, away from Γ, VASP relaxed ten defect structures with PBEsol, and then, with r²SCAN+rVV10, the best at each charge that the defect held. A relaxation stops, often at its first step in the second functional, once it is predicted to gain under 4 meV more in the first or 8 meV in the second, and that gain is counted. One that runs out of steps may have up to 50 meV left. The size correction (after Kumagai and Oba) uses a static permittivity of 7.8 to 9.5 by axis.", "Only the nearest neighbours are listed, so longer bonds may be left out.", "The remaining notes are on the crystal's structure and ground state.", "The gap in r²SCAN+rVV10 is typically 20 to 30% too narrow, by our tests.", "With spin–orbit coupling a gap in r²SCAN+rVV10 is usually too narrow, so it needn't be nearer the real one than the gap without."], "caution": "Some of these results are doubtful; see the notes after them.", "structure": {"cell": {"a": 7.279, "c": 10.672}, "sites": [["Ga", "8b", 0, 0.2252, 0], ["Te", "4a", 0, 0, 0.5994], ["Se", "8b", 0, 0.2497, 0.2256]], "relaxed_in": "r²SCAN+rVV10", "starting_structure": "a calculated one from the Materials Project"}, "values": {"host_band_gap_eV": 2.52, "stable_charges": [1, 0, -1], "transition_levels": [{"charges": "+1/0", "above_valence_band_eV": 1.23, "below_conduction_band_eV": 1.29}, {"charges": "0/-1", "above_valence_band_eV": 1.34, "below_conduction_band_eV": 1.18}]}, "ground_state": {"method": "r²SCAN+rVV10", "program": "our DFT code", "energy_above_hull_meV_per_atom": 0, "magnetic_order": "none"}, "notes_on_the_results": {"notes": ["VASP then ran HSE06 on three of the defect's structures and on the perfect cell, with the atoms held. Those are the states that were stable in r²SCAN or might become so, and the hybrid hasn't tested any other charge. The valence-band top is the perfect cell's highest level, moved by r²SCAN's step from its k-point to the true top, and the gap of 2.5 eV is HSE06's by our DFT code. These values leave out spin–orbit coupling, which narrows the ground state's gap by 0.17 eV.", "As the Fermi level rises through the gap, the defect's charge goes from +1 to 0, then −1. (+1/0) lies 1.23 eV above the valence-band top and 1.29 eV below the conduction-band bottom. (0/−1) lies 1.34 eV above the valence-band top and 1.18 eV below the conduction-band bottom.", "Counting from the valence-band top, the study from r²SCAN+rVV10's energies, in the same gap, has (+1/0) at 1.09 eV; (0/−1) at 1.31 eV.", "At a charge of +1, it has 2 Ga at 2.01 Å, where Te had 2 Ga at 2.57 Å, and lies 1.2 Å off the site. At a charge of 0, with one unpaired electron and 50% of the atoms' spin on one Ga, it has 2 Ga at 1.84 to 2.43 Å, where Te had 2 Ga at 2.57 Å, and lies 1.2 Å off the site. At a charge of −1, it has 2 Ga at 1.81 to 2.48 Å, where Te had 2 Ga at 2.57 Å, and lies 1.2 Å off the site, and one Ga atom has moved 0.8 Å towards the defect's site.", "The charge 0 is stable by only 0.06 eV, which is within this method's error, so it may not be stable at all. HSE06 often makes so wide a gap too narrow, by a few tenths of an eV or, in the widest, by over 2 eV, so levels may lie further from one edge or both than is given, and one just inside the true gap may be missed."]}, "run_times": {"this_property": ["Our DFT code, r²SCAN single point, 2 runs (10 atoms): 11 s (75 k-points) and 16 s (5×5×5 k-mesh) on 4 vCPUs (Intel Xeon 6975P-C).", "Our DFT code, r²SCAN single point with band energies, 3 runs (10 atoms, 75 k-points): from 13 s (bands at 4 k-points) to 23 s (bands at 43 k-points) on 4 vCPUs, summing to 56 s.", "Our DFT code, HSE06 single point with band energies (10 atoms, 75 k-points, bands at 1 k-point): 83 s on 16 vCPUs (AMD EPYC).", "Our DFT code, r²SCAN DFPT Γ-point phonons, permittivity and Born charges with their ground state (10 atoms, 75 k-points, further k-points of its own for the field's response): 49 s on 16 vCPUs (AMD EPYC).", "pydefect, finite-size charge corrections, 11 runs: 2 to 3 s each on 4 vCPUs, summing to 28 s.", "Its runs, timed or not, include those on the perfect crystal, and the semilocal search for the defect's structures."]}}